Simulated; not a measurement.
{"formula": "Ba3CaAu4", "space_group": "P4/mmm", "property": "relaxed structure and formation energy", "method": {"name": "r²SCAN", "program": "our DFT code", "known_error": "On alloys and other crystals with few anions or none in our tests, it missed measured formation enthalpies by 0.05 eV per atom and volumes by 1.5% on average. Its competing phases and elements may have used any of our builds. Put on one zero, their energies agreed within 0.13 meV per atom in nine of ten, but about one magnetic run in fifty ended in another state."}, "notes": ["A learned potential took the relaxation's first steps, and DFT finished it. No distortion of lower symmetry was looked for, except any that an order of spins or orbitals brings, so the crystal may be unstable against one.", "The values with spin–orbit coupling rest on a further run, with no atom moved. All the others leave it out. In our tests on six compounds, our DFT code and VASP differed by 0.01 eV per atom on average in the coupling's effect on the formation energy.", "The hull is built from a list of measured and predicted phases of these elements, in the same method. Most of those were relaxed by a learned potential and then loosely by DFT, which in a few left the potential's cell as it was.", "In our tests the cohesive energies of 22 transition metals missed by 0.4 eV per atom on average, and a compound carries its elements' errors in proportion.", "The states at the Fermi level are averaged over about 0.1 eV.", "A label such as Ba1 counts that element's sites, in the structure's order.", "The formation energy is relative to bcc Ba, fcc Ca and fcc Au.", "Our list of phases has no other structure of this formula, so none was compared."], "values": {"formation_energy_eV_per_atom": -0.764, "energy_above_hull_meV_per_atom": 41, "cohesive_energy_eV_per_atom": 3.5, "band_gap_eV": 0.0, "states_at_fermi_level_per_eV_per_atom": 0.73, "unenhanced_sommerfeld_coefficient_mJ_per_K2_per_mol_of_atoms": 1.72, "density_g_per_cm3": 8.71, "volume_Å3_per_atom": 29.54, "magnetic_order": "none", "formation_energy_with_spin_orbit_eV_per_atom": -0.752, "band_gap_with_spin_orbit_eV": 0.0, "states_at_fermi_level_with_spin_orbit_per_eV_per_atom": 0.7, "dimensions_of_bonding": 3, "is_polar": false, "nearest_neighbours_Å": {"Au–Au": 3.03, "Ca–Au": 3.15, "Ba–Au": 3.42}, "neighbours": {"Ba1": "8 Au at 3.42 Å and 4 Ba at 3.90 Å", "Ba2": "8 Au (4 at 3.43 and 4 at 3.52 Å), 1 Ca at 3.71 Å and 4 Ba at 3.90 Å", "Ca": "8 Au at 3.15 Å and 2 Ba at 3.71 Å", "Au1": "8 Ba (4 at 3.42 and 4 at 3.43 Å)", "Au2": "1 Au at 3.03 Å, 4 Ca at 3.15 Å and 4 Ba at 3.52 Å"}, "shortest_distances_of_other_pairs_Å": {"Ca–Ca": 3.9}, "lowest_mixture_of_other_formulas": [{"formula": "BaAu", "space_group": "Pnma", "share_of_atoms": 0.75, "formation_energy_eV_per_atom": -0.789, "structure_is_from": "the Materials Project"}, {"formula": "CaAu", "space_group": "P2_1/m", "share_of_atoms": 0.25, "formation_energy_eV_per_atom": -0.853, "structure_is_by_analogy": true}], "energy_above_that_mixture_meV_per_atom": 41}, "structure": {"cell": {"a": 3.899, "c": 15.55}, "sites": [["Ba", "1a", 0, 0, 0], ["Ba", "2g", 0, 0, 0.2614], ["Ca", "1b", 0, 0, 0.5], ["Au", "2h", 0.5, 0.5, 0.1304], ["Au", "2h", 0.5, 0.5, 0.4024]], "relaxed_in": "r²SCAN", "before_relaxation": {"source": "a calculated one from the Alexandria database", "space_group": "P4/mmm", "cell": {"a": 3.943, "c": 15.715}, "sites": [["Ba", "1a", 0, 0, 0], ["Ba", "2g", 0, 0, 0.2618], ["Ca", "1b", 0, 0, 0.5], ["Au", "2h", 0.5, 0.5, 0.1307], ["Au", "2h", 0.5, 0.5, 0.4023]]}}, "notes_on_the_results": {"notes": ["No lower state came from starting with parallel or opposed spins. The first, coarse run had moments, which died in the relaxation."]}, "run_times": {"relaxation_and_ground_state": ["The learned potential PET-MAD, first guess at the structure, which DFT may not use (8 atoms): 11 s on 4 vCPUs (AMD EPYC).", "Our DFT code, r²SCAN single point, 10 runs (8 atoms): from 8 s (243 k-points, light settings) to 18 s (392 k-points) on 4 vCPUs (AMD EPYC), summing to 2.1 min.", "Our DFT code, r²SCAN single point, 4 runs (16 atoms, spin-polarised, light settings): from 10 s (100 k-points) to 16 s (128 k-points) on 16 vCPUs (AMD EPYC), summing to 51 s.", "Our DFT code, r²SCAN relaxation, 2 runs (8 atoms, 196 k-points, spin-polarised, 4 steps): 10 to 13 s each on 16 vCPUs (AMD EPYC).", "Our DFT code, r²SCAN single point with band energies (8 atoms, 196 k-points, bands at 111 k-points): 9 s on 16 vCPUs (AMD EPYC).", "Our DFT code, r²SCAN single point with density of states (8 atoms, 98 k-points, 784-point k-mesh for the density of states): 23 s on 4 vCPUs (AMD EPYC).", "Our DFT code, r²SCAN+SOC single point with density of states (8 atoms, 98 k-points, 784-point k-mesh for the density of states): 26 s on 16 vCPUs (AMD EPYC).", "Together these used 40 vCPU-minutes."]}}